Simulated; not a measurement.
{"formula": "Rb3CeBi3S8", "space_group": "R-3m", "property": "orbital make-up of the electronic states", "method": {"name": "r²SCAN+rVV10, with Löwdin's projections of the states", "program": "our DFT code", "known_error": "In our tests on 61 crystals, our DFT code and VASP agreed within 0.05 eV on a centre and 1 point on a share nine times in ten, but another choice of orbitals often changes a share by 10 to 60% of itself, and typically moves a centre by 0.1 eV, or by 0.3 for an early metal's d and 0.7 for a metal's p."}, "notes": ["Our DFT code projects the states on free atoms' orbitals, made orthogonal by Löwdin's method, and our own script averages over energy, so counts and shares are approximate.", "A shell's centre is the mean energy of the middle 80% of its filled states, over all its element's atoms, and its marks are the means around their 10% and 90% points. Its count includes its share of the bonds, so a formally empty shell has one too.", "Energies are from the valence-band top, and states are counted down to −12 eV, or −17 for Rb 4p, Ce 5d, Bi 6s, Bi 6p and S 3p. A shell may have gaps between its marks, so its centre is a mean and needn't be a level. Weight in a distant band can pull a mark far out, and the centre too.", "The shares of the highest filled and the lowest empty state are means over any states that are degenerate with them. Those within 0.3 eV can differ, since a flatter band nearby can outweigh that state.", "The rest of the states lies in shells that aren't named, such as most elements' outer s, or in no orbital, as between the atoms. Most metals' empty p shells aren't projected on, so their neighbours' counts and shares take in part of that weight.", "The d shell of Ce is wide enough to take in part of the neighbours' states, so its weight in the filled states can be too high.", "These states are calculated without spin–orbit coupling, which would split Bi 6p, Ce 4f and Rb 4p.", "The remaining notes are on the crystal's structure and ground state.", "r²SCAN leaves the 4f electron of trivalent Ce at the Fermi level, which can make an insulator a metal. A partly filled 4f shell has several states in r²SCAN, and a calculation can end in one that is up to 0.1 eV per atom above the lowest."], "caution": "The crystal's structure or ground state is in some doubt; see the notes after the results.", "values": {"filled_shells": {"Rb 4p": {"electrons_per_atom": 6.0, "centre_eV": -10.33, "lower_mark_eV": -10.7, "upper_mark_eV": -10.1}, "Ce 5d": {"electrons_per_atom": 2.1, "centre_eV": null, "lower_mark_eV": null, "upper_mark_eV": -0.8}, "Ce 4f": {"electrons_per_atom": 1.0, "centre_eV": -0.74, "lower_mark_eV": -1.7, "upper_mark_eV": -0.2}, "Bi 6s": {"electrons_per_atom": 2.0, "centre_eV": -9.45, "lower_mark_eV": -12.9, "upper_mark_eV": -2.2}, "Bi 6p": {"electrons_per_atom": 2.1, "centre_eV": null, "lower_mark_eV": null, "upper_mark_eV": -2.1}, "S 3p": {"electrons_per_atom": 4.8, "centre_eV": -1.6, "lower_mark_eV": -3.5, "upper_mark_eV": -0.5}}, "shares_within_0.3_eV_of_the_valence_band_top_percent": {"S 3p": 77, "Bi 6s": 13, "Ce 4f": 5, "Ce 5d": 3, "the rest": 2}, "shares_within_0.3_eV_of_the_conduction_band_bottom_percent": {"Ce 4f": 97, "S 3p": 2, "Bi 6p": 1}, "shares_of_the_highest_filled_state_percent": {"S 3p": 78, "Bi 6s": 13, "Ce 4f": 8, "the rest": 2}, "shares_of_the_lowest_empty_state_percent": {"Ce 4f": 98, "Bi 6p": 1, "the rest": 1}}, "structure": {"cell": {"a": 8.178, "c": 23.307}, "sites": [["Rb", "9d", 0.5, 0, 0.5], ["Ce", "3a", 0, 0, 0], ["Bi", "9e", 0.5, 0, 0], ["S", "6c", 0, 0, 0.2659], ["S", "18h", 0.1618, 0.8382, 0.0646]], "relaxed_in": "r²SCAN+rVV10", "starting_structure": "a calculated one from the Alexandria database"}, "ground_state": {"method": "r²SCAN+rVV10", "program": "our DFT code", "energy_above_hull_meV_per_atom": 18, "magnetic_order": "none"}, "notes_on_the_results": {"notes": ["Part of Ce 5d lies far down, among the s bands, which pull its lower mark down to −11.8 eV, and can pull its centre too, which comes out at −3.42 eV, so neither is given as a value.", "Part of Bi 6p lies far down, among the s bands, which pull its lower mark down to −11.5 eV, and can pull its centre too, which comes out at −3.86 eV, so neither is given as a value.", "The highest energy at which Rb 4p holds most of the states is −9.99 eV, and the next band begins 0.20 eV above that.", "The remaining notes are on the crystal's structure and ground state.", "Spin–orbit coupling narrows the gap in r²SCAN+rVV10 little, if at all. In our tests on such compounds of Pb, Bi or Po, that gap was typically 20 to 30% narrower than HSE06's, which may itself be too wide.", "Its Ce comes out tetravalent, with no moment, which is doubtful in a compound without N, O, F or Cl: in our tests Ce was trivalent in all 30 such compounds that had a gap and a measured structure, though most of their formulas ask for that. So the real crystal, if it exists, may have moments on Ce, and then a narrower gap or none, whatever the method's usual error."]}, "run_times": {"this_property": ["Our DFT code, r²SCAN+rVV10 single point with density of states (15 atoms, 4×4×4 k-mesh, 8×8×8 k-mesh for the density of states): 32 s on 16 vCPUs (AMD EPYC)."]}}